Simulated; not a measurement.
{"formula": "La2TeS2", "space_group": "P-3m1", "property": "Seebeck coefficient against doping and temperature", "of": {"carriers": "holes"}, "method": {"name": "Boltzmann equation at a constant relaxation time, on HSE06's bands with spin–orbit coupling, as our own script fitted them to its levels and r²SCAN's", "program": "The DFT code and BoltzTraP2 26.3.1", "known_error": "In our only tests with gaps over 1 eV in r²SCAN, on three oxides and TiCoSb, whose gaps reach 2.2 eV, it fell short of all 14 measured coefficients, typically by a third."}, "notes": ["BoltzTraP2 interpolated the bands from 135 k-points that symmetry leaves distinct, and misses further points near the edges by about 3 meV.", "Each mass is that of one parabolic band with as many holes and the same conductivity or Seebeck coefficient.", "The values without an axis are for grains of all orientations side by side.", "While one sign of carrier conducts, the coefficient depends on how the relaxation time changes with energy, and not on its length. The second set of values has scattering in proportion to the density of states, which in doped crystals missed measurements by more, nearly always falling short, and sometimes had the wrong sign.", "Doping only moves the Fermi level in the static crystal's bands, which is crude at 10²¹ per cm³. Phonon drag and polarons are left out, and whether the crystal can be so doped or so heated isn't calculated.", "The remaining notes are on the crystal's structure and ground state.", "The gap in r²SCAN+rVV10 is typically 20 to 30% too narrow, by our tests."], "values": {"net_doping_per_cm3": [1e+18, 1e+19, 1e+20, 1e+21], "seebeck_coefficient_microvolt_per_K": {"300 K": [454, 268, 137, 62], "600 K": [618, 422, 245, 107], "900 K": [699, 501, 310, 143]}, "seebeck_coefficient_with_scattering_by_density_of_states_microvolt_per_K": {"300 K": [355, 168, 30, 51], "600 K": [488, 293, 122, 69], "900 K": [577, 380, 197, 87]}, "seebeck_coefficient_by_axis_microvolt_per_K": {"a": {"300 K": [473, 287, 155, 63], "600 K": [637, 441, 260, 107], "900 K": [708, 510, 316, 140]}, "c": {"300 K": [421, 230, 81, 53], "600 K": [553, 358, 184, 107], "900 K": [656, 460, 276, 162]}}, "conductivity_over_relaxation_time_1e18_per_ohm_m_s": {"300 K": [0.037, 0.36, 2.8, 18], "600 K": [0.025, 0.25, 2.3, 18], "900 K": [0.021, 0.21, 2.0, 18]}, "conductivity_over_relaxation_time_by_axis_1e18_per_ohm_m_s": {"a": {"300 K": [0.036, 0.36, 3.1, 25], "600 K": [0.029, 0.29, 2.8, 24], "900 K": [0.026, 0.26, 2.5, 23]}, "c": {"300 K": [0.039, 0.36, 2.1, 5.8], "600 K": [0.017, 0.17, 1.3, 6.4], "900 K": [0.011, 0.11, 0.98, 6.9]}}, "fermi_level_below_the_valence_band_top_eV": {"300 K": [-0.07, 0.0, 0.08, 0.23], "600 K": [-0.22, -0.1, 0.03, 0.22], "900 K": [-0.4, -0.22, -0.04, 0.2]}, "conductivity_mass_in_electron_masses": {"300 K": [0.76, 0.79, 1.0, 1.5], "600 K": [1.1, 1.1, 1.2, 1.5], "900 K": [1.3, 1.3, 1.4, 1.6]}, "seebeck_mass_in_electron_masses": {"300 K": [0.74, 0.78, 1.2, 2.1], "600 K": [1.3, 1.3, 1.5, 1.9], "900 K": [1.6, 1.6, 1.7, 1.9]}, "highest_power_factor_over_relaxation_time_1e10_W_per_m_K2_s": {"300 K": 7.9, "600 K": 22, "900 K": 36}, "doping_at_that_power_factor_per_cm3": {"300 K": 6e+20, "600 K": 7e+20, "900 K": 1e+21}, "seebeck_coefficient_at_that_power_factor_microvolt_per_K": {"300 K": 83, "600 K": 129, "900 K": 146}, "with_a_coefficient_of_at_least_100_microvolt_per_K": {"highest_power_factor_over_relaxation_time_1e10_W_per_m_K2_s": {"300 K": 7.2}, "doping_at_that_power_factor_per_cm3": {"300 K": 3e+20}, "seebeck_coefficient_at_that_power_factor_microvolt_per_K": {"300 K": 101}}, "gap_of_these_bands_eV": 2.5}, "structure": {"cell": {"a": 4.72, "c": 7.802}, "sites": [["La", "2d", "1/3", "2/3", 0.2658], ["Te", "1a", 0, 0, 0], ["S", "2d", "1/3", "2/3", 0.6365]], "relaxed_in": "r²SCAN+rVV10", "starting_structure": "a guess, made by putting other elements into another crystal's structure, and relaxing or resizing it with learned potentials"}, "ground_state": {"method": "r²SCAN+rVV10", "program": "dft", "energy_above_hull_meV_per_atom": 0, "magnetic_order": "none"}, "notes_on_the_results": {"notes": ["The bands are r²SCAN's, corrected by a fit to HSE06's own levels at 75 k-points. Near the edges the fit misses a point that is left out of it by about 6 meV, on average.", "The bands have a gap of 2.50 eV, against a gap of 2.08 eV in r²SCAN with spin–orbit coupling. HSE06 places f bands only roughly, so these results would be unreliable if the narrow f bands of La lay near a band edge, which this calculation doesn't tell.", "Within 0.3 eV of their top, the valence bands have maxima at Γ (one valley) and at Γ (one valley, 0.18 eV lower).", "The highest power factor is sought among the dopings of 10¹⁷ to 10²¹ per cm³ that give the coefficient the carriers' own sign, and leave the Fermi level within 0.5 eV of the gap. At 300 K its coefficient is under 100 μV/K in size, so the carriers' own conduction of heat would leave a poor thermoelectric."]}, "run_times": {"this_property": ["r²SCAN single point, 2 runs (5 atoms): 5 s (75 k-points) and 9 s (288 k-points) on 4 vCPUs (AMD EPYC).", "r²SCAN single point with band energies, 2 runs (5 atoms, 75 k-points): 6 s (bands at 7 k-points) and 8 s (bands at 69 k-points) on 4 vCPUs (AMD EPYC).", "r²SCAN+SOC single point with band energies, 4 runs (5 atoms, 75 k-points): from 10 s (bands at 7 k-points) to 21 s (bands at 29 k-points) on 4 vCPUs (AMD EPYC), summing to 57 s.", "r²SCAN+SOC single point with band energies (5 atoms, 75 k-points, bands at 101 k-points): 11 s on 16 vCPUs (AMD EPYC).", "Gaussian-process model of a hybrid's correction to the bands, 4 runs: 1 to 2 s each on 4 vCPUs, summing to 6 s.", "HSE06+SOC single point with band energies, 3 runs (5 atoms, 36 k-points, light settings): from 60 s (bands at 20 k-points) to 86 s (bands at 28 k-points) on 16 vCPUs (AMD EPYC), summing to 3.5 min.", "BoltzTraP2, band interpolation and Boltzmann transport (5 atoms, 6 bands, 135 irreducible k-points): 4 s on 4 vCPUs (Intel Xeon).", "BoltzTraP2, band interpolation and search for valleys (5 atoms, 6 bands, 135 irreducible k-points): 2 s on 4 vCPUs (Intel Xeon).", "Together these used 66 vCPU-minutes."]}}